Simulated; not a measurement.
{"formula": "La3AgAl2", "space_group": "P4/mmm", "property": "optical response and colour of a metal", "method": {"name": "r²SCAN", "program": "dft", "known_error": "In our tests on 21 metals, its reflectance near 633 nm missed the measured one by 4 percentage points in the median, but by 19 to 28 in copper, TiN and AuAl₂, and in an earlier test by 38 in VN."}, "notes": ["The spectrum is that of independent particles, without local fields or spin–orbit coupling. The free electrons' damping isn't calculated, but taken as 0.1 eV. The transitions between bands are smeared by 0.1 eV, and their lifetimes, which would smooth peaks and dips, are left out.", "A reflectance is a flat surface's at normal incidence, and the colour is that of its mirror reflection in daylight. They and ε are means over polarisations. The film is free-standing and has that mean ε, and the sunlight is AM1.5G. The sphere is far smaller than the wavelength, and a value for a range is a mean over photon energy. The dip is the lowest clear local minimum from 390 to 750 nm, and its place is only rough.", "r²SCAN misplaces the f levels of La, so the transitions from or to them are unreliable.", "The lowest plasmon is taken as the first energy at which ε₁ rises through zero with an ε₂ under 2, or under 5 if that zero is sharp. The strongest peak of energy loss can lie far higher. Over 8 eV ε₁ often grazes zero, so the plasmon can be many eV wide, and another zero could have counted. Its energy hasn't been tested against measurement."], "structure": {"cell": {"a": 3.694, "c": 12.163}, "sites": [["La", "1a", 0, 0, 0], ["La", "2g", 0, 0, 0.3305], ["Ag", "1d", 0.5, 0.5, 0.5], ["Al", "2h", 0.5, 0.5, 0.1709]], "relaxed_in": "r²SCAN", "starting_structure": "a calculated one from the Alexandria database"}, "values": {"unscreened_plasma_energy_of_free_electrons_eV": 3.3, "polarisation_of_plasmon_and_onset": "none, as they are those of the mean ε", "lowest_plasmon_eV": 11.63, "interband_onset_eV": null, "reflectance_percent": {"450 nm": 61, "550 nm": 58, "633 nm": 65, "650 nm": 65}, "permittivity_at_633_nm": {"ε1": -9.6, "ε2": 23}, "dip_in_reflectance": {"wavelength_nm": 550, "reflectance_percent": 58}, "interband_ε2": {"0.5 eV": 27, "0.75 eV": 30, "1 eV": 38, "1.25 eV": 35, "1.5 eV": 38, "2 eV": 21, "3 eV": 9.8, "5 eV": 4.8}, "plasmonic_quality_−ε1/ε2_at_633_nm": 0.42, "colour_CIELAB": {"L*": 82, "a*": 2, "b*": -1, "C*": 2}, "sunlight_absorbed_by_an_opaque_piece_percent": 39, "daylight_through_a_10_nm_film_percent": 22, "width_of_hyperbolic_range_eV": 0.0, "absorption_of_a_small_sphere_in_water_um2_per_um3": {"400 to 700 nm": 18, "700 to 1350 nm": 3.7}, "mean_interband_ε2_from_800_to_2500_nm": 34}, "ground_state": {"method": "r²SCAN", "program": "dft", "energy_above_hull_meV_per_atom": 56, "magnetic_order": "none"}, "notes_on_the_results": {"notes": ["The mean ε₁ first rises through zero at 0.55 eV, but with an ε₂ of 33 that is too damped to count as a plasmon. The lowest zero that is sharp, or has little loss, is the plasmon at 11.63 eV.", "Up to 8 eV, the mean ε₂ of the transitions between bands has a local peak of 38 at 1.5 eV. It is already over 1 at 0.3 eV, the lowest energy that is looked at, so no onset is given. A clear window, in which it stays under 1 just above the plasmon, is looked for only where the plasmon lies under 5 eV.", "At 633 nm, depending on the polarisation, it reflects 64% across c and 67% along c, a contrast of 4 points by the unrounded values.", "The absorption of a small sphere of it in water has no strong, clear peak between 0.5 and 5 eV, but rises to 84 μm² per μm³ by 5 eV. The sphere's plasmon needs ε₁ near −3.5 and a small ε₂.", "From 4.68 eV to 5.68 eV, ε₁ is negative for one polarisation and positive for another, and that is the widest of several such stretches. But to count as hyperbolic it has to be larger in size than ε₂ in both, and no such range is 0.05 eV wide. Within that stretch it comes nearest at 5.05 eV, where ε is −1.8 + 4.9i across c and 1.7 + 4.8i along c."]}, "run_times": {"this_property": ["r²SCAN single point with independent-particle optics (6 atoms, 392 k-points, 113 bands, k·p interpolation between the k-points): 72 s on 4 vCPUs (AMD EPYC)."]}}